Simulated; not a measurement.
{"formula": "LiInSnSe4", "space_group": "I-4", "property": "Mössbauer parameters", "of": {"nucleus": "119Sn"}, "method": {"name": "r²SCAN+rVV10", "program": "dft", "known_error": "In our tests its isomer shifts missed 27 measured ones by 0.12 mm/s on average, and its splittings were typically a quarter off, and too large for tin(II)."}, "notes": ["The parameters are for atoms at rest. Velocities are for the γ ray of 23.87 keV. The splitting has the sign of eQVzz, for the excited level's tabulated quadrupole moment Q of −132 mb (Stone, IAEA, INDC(NDS)-0833, 2021).", "The isomer shift is against CaSnO₃ or SnO₂, from the density at the nucleus by a straight line that is fitted to the measured shifts of 27 sites. How well it ranks similar crystals hasn't been tested.", "Spin–orbit coupling is left out, which can move the gradients at and beside In and Sn. In our tests it moved some heavy elements' by next to nothing, and Bi's in Bi₂Se₃ by over half.", "The remaining notes are on the crystal's structure and ground state.", "The gap in r²SCAN+rVV10 is typically 20 to 30% too narrow, by our tests."], "structure": {"cell": {"a": 5.919, "c": 11.111}, "sites": [["Li", "2a", 0, 0, 0], ["In", "2b", 0, 0, 0.5], ["Sn", "2c", 0, 0.5, 0.25], ["Se", "8g", 0.2345, 0.2579, 0.8663]], "relaxed_in": "r²SCAN+rVV10", "starting_structure": "a calculated one, made by putting other elements into a structure from the Materials Project or the Crystallography Open Database and relaxing it with the learned potential PET-OMat"}, "values": {"sites": {"Sn": {"isomer_shift_mm_per_s": 1.54, "quadrupole_splitting_mm_per_s": -0.15, "Vzz_1e21_V_per_m2": 1.78, "asymmetry": 0, "Vzz_axis": "along c"}}}, "ground_state": {"method": "r²SCAN+rVV10", "program": "dft", "energy_above_hull_meV_per_atom": 30, "magnetic_order": "none"}, "notes_on_the_results": {"notes": ["By Löwdin's projections, Sn's valence shell holds 1.24 s and 2.04 p electrons, of which the p orbital along the axis of Vzz holds 0.69 electrons, and the two across it 0.67 each on average. These counts move charge from anions to cations, so they compare only between sites with like neighbours, and to about 0.03 electron. In our tests an imbalance of under 0.2 electron followed the gradient poorly. In a few test crystals an s electron was worth about +3.6 mm/s of shift, and a p electron −0.4."]}, "run_times": {"this_property": ["r²SCAN+rVV10 single point with electric field gradients (7 atoms, 200 k-points): 35 s on 4 vCPUs (Intel Xeon).", "r²SCAN+rVV10 single point (7 atoms, 200 k-points): 38 s on 4 vCPUs (Intel Xeon).", "Together these used 4.9 vCPU-minutes."]}}